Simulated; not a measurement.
{"formula": "Ni6AlGe", "space_group": "P4/mmm", "property": "magnetocrystalline anisotropy and orbital moments", "method": {"name": "r²SCAN with spin–orbit coupling, in the projected form, by second variation, summed by tetrahedra, without the spins' canting", "program": "dft", "known_error": "On 20 ferromagnetic metals in our tests, given their measured structures and orders, it had the measured easy direction for 16 and the anisotropy constant within a factor of two for 10, but another order can reverse its sign. r²SCAN has no unique form for spins that can tilt. On 60 random magnets with small cells, in the DFT code but with smearing, older PAW data and coarser k-meshes, the spin–orbit part in its multicollinear form, which we trust less, differed from the projected form's by a median of 21%, and had the other sign for 6."}, "notes": ["The anisotropy is for 0 K, and includes the dipolar energy. We haven't tested the orbital moments against measurements.", "An element's sites are numbered as they come in the structure."], "caution": "Some of these results are doubtful; see the notes after them.", "values": {"anisotropy_constant_MJ_per_m3": 0.063, "anisotropy_energy_meV_per_magnetic_atom": 0.0057, "easy_axis": "c", "direction_is_clear_of_the_k_point_error": false, "spin_magnetisation_T": 0.17, "orbital_moments_μB": {"spins along c": {"Ni1": 0.013, "Ni2": 0.006, "Ni3": 0.018}, "spins along a": {"Ni1": 0.024, "Ni2": 0.012, "Ni3": 0.014}}}, "structure": {"cell": {"a": 3.528, "c": 7.066}, "sites": [["Ni", "1a", 0, 0, 0], ["Ni", "1b", 0, 0, 0.5], ["Ni", "4i", 0, 0.5, 0.2501], ["Al", "1c", 0.5, 0.5, 0], ["Ge", "1d", 0.5, 0.5, 0.5]], "relaxed_in": "r²SCAN", "starting_structure": "a calculated one from the Materials Project"}, "ground_state": {"method": "r²SCAN", "program": "dft", "energy_above_hull_meV_per_atom": 0, "magnetic_order": "ferromagnetic"}, "notes_on_the_results": {"notes": ["Spin–orbit coupling is added to the collinear state by second variation. In r²SCAN the spin moments within atomic spheres are Ni1 0.33, Ni2 0.19, Ni3 0.26 μB.", "The easy axis comes out as c. Spins at right angles to it, along a, cost 0.0057 meV per magnetic atom more, so K = 0.063 MJ/m³, to within about 0.040 from the k-points and how they are summed. K is too near its error, so which direction is easier isn't settled.", "In meV per magnetic atom, the energy along a less that along c is made of +0.0018 from spin–orbit coupling in second variation with smearing, +0.0040 from removing the smearing and +0.0000 from the dipolar fields between the atoms (without a sample's shape). Half the change in each element's spin–orbit energy is Ni +0.0015, Al +0.0000, Ge +0.0001. That splits what two elements cause together equally between them, and would add up to the first part if second order were exact. The shares leave out what removing the smearing adds, so they are at best a rough guide to which element causes the anisotropy.", "Orbital moments are means over a site's atoms, projected on orthogonalised (Löwdin) atomic orbitals, in second variation, and positive where parallel to the atom's spin.", "The anisotropy field 2|K|/M would be 0.94 T and the hardness 1.67, but no field, magnetic hardness or energy product is given as a value, since K's sign isn't settled.", "The dipolar part is summed over the spin density of the run without spin–orbit coupling. It leaves out each atom's field on itself, taking an atom to be all the points that lie nearest to it.", "In its projected form, r²SCAN sees the spin density only along the direction that is being tested, so a tilt of the spins away from that direction has no exchange field. Symmetry lets the spins cant when they lie along some of these directions. The projected form leaves out the energy of that canting, which can exceed the whole anisotropy, and reverse its sign.", "The finest k-mesh has 3,456 points. The directions' energies are summed on it by tetrahedra, which have no smearing but converge more slowly with the k-mesh. The density, the spin and orbital moments and the elements' shares have a Gaussian smearing of 0.1 eV. The PAW data and the cutoff, of 528 eV, are the defaults of the DFT code.", "The remaining notes are on the crystal's structure and ground state.", "DFT often gives a metal weak moments that the real one lacks, so this one's may not be real."]}, "run_times": {"this_property": ["r²SCAN single point (8 atoms, 432 k-points, spin-polarised): 14 s on 4 vCPUs (Intel Xeon).", "NumPy and SciPy, dipolar sum over the spin density: 3 s on 4 vCPUs (Intel Xeon).", "r²SCAN single point with force-theorem magnetic anisotropy, continued from the converged state (8 atoms, 432 k-points, 3,456-point k-mesh for the non-self-consistent bands, spin-polarised): 1.8 min on 4 vCPUs (Intel Xeon).", "Together these used 8.3 vCPU-minutes."]}}